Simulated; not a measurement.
{"formula": "GdAlCl6", "space_group": "C2", "property": "refractive index and optical absorption", "method": {"name": "r²SCAN+rVV10 by independent particles, moved to HSE06's gap, without excitons, local fields, phonons or spin–orbit coupling", "program": "dft", "known_error": "We have no test on magnets, and in our tests on 54 other crystals with direct gaps over 1.2 eV, it missed the refractive index measured below the gap by 3% on average."}, "notes": ["In a magnet one shift for all transitions is crude, and those within an ion's own shell, which colour many such crystals, are missing. Local fields would lower the index and the absorption most for light polarised perpendicular to its layers. In our tests on four layered semiconductors, that index less the one within the layers was 0.2 to 0.6 too high, so a large birefringence may be half the real one, and a small one many times too small or of the wrong sign. r²SCAN+rVV10 misplaces the f levels of Gd, so the transitions from or to them are unreliable.", "The onsets rest on HSE06's gap, which is too narrow in such halides, and leave out excitons, which lower a real edge and so take back part of that error. In our tests on five, that gap lay from 1.5 eV under the measured edge of absorption to 0.3 above it.", "Coordinates of k are in the reciprocal axes of the conventional cell.", "The remaining notes are on the crystal's structure and ground state.", "The gap of a halide in r²SCAN+rVV10 is typically 25 to 35% too narrow, by our tests.", "r²SCAN+rVV10 can choose the wrong magnetic order, or give one to a crystal that really has none."], "caution": "The crystal's structure or ground state is in some doubt; see the notes after the results.", "values": {"refractive_index_at_long_wavelengths": 1.73, "electronic_permittivity": 3.0, "refractive_index_at_589_nm": 1.75, "refractive_index_at_589_nm_by_polarisation": {"perpendicular to the ab plane": 1.72, "along a": 1.77, "along b": 1.77}, "birefringence_at_long_wavelengths": 0.044, "birefringence_at_589_nm": 0.048, "abbe_number": 48, "onset_of_direct_absorption_at_1_per_μm_eV": 5.74, "onset_above_band_gap_eV": 0.16, "onset_of_direct_absorption_at_10_per_μm_eV": 6.66, "direct_absorption_at_589_nm_per_μm": 0, "efficiency_of_an_ideal_solar_cell_0.5_μm_thick_by_direct_absorption_percent": 0.0}, "structure": {"cell": {"a": 6.464, "b": 11.224, "c": 6.179, "beta": 110.53}, "sites": [["Gd", "2a", 0, 0, 0], ["Al", "2a", 0, 0.6686, 0], ["Cl", "4c", 0.2172, 0.6682, 0.7699], ["Cl", "4c", 0.2222, 0.815, 0.242], ["Cl", "4c", 0.2269, 0.522, 0.2389]], "relaxed_in": "r²SCAN+rVV10", "starting_structure": "a calculated one from the Open Quantum Materials Database"}, "ground_state": {"method": "r²SCAN+rVV10", "program": "dft", "energy_above_hull_meV_per_atom": 56, "magnetic_order": "ferromagnetic", "kind_of_order_is_decided_in_this_method": false}, "notes_on_the_results": {"notes": ["Every transition is moved up by 1.59 eV, which makes the least direct gap 5.66 eV, as in HSE06. The band gap in HSE06 is 5.58 eV, and without phonons nothing is absorbed between the two.", "The transition across r²SCAN+rVV10's least direct gap, at the zone-boundary point k = (0, 1, 0), is forbidden or nearly so: its Kane energy 2|p|²/m is under 0.01 eV. The first transition at that point whose mean Kane energy is 1 eV or more lies 1.84 eV higher.", "The polarisations' onsets lie close together: their spread, from where one reaches 1 per μm to where all do, is 0.02 eV.", "Up to 13 eV, the mean ε₂, smoothed by 0.1 eV, has peaks of 2.0 at 7.4 eV, 1.8 at 8.2 eV, 4.6 at 10.1 eV and 5.1 at 11.8 eV.", "The remaining notes are on the crystal's structure and ground state.", "The magnetic order is undecided, since the lowest states are too close to rank with confidence."]}, "run_times": {"this_property": ["HSE06 single point with band energies (8 atoms, 3×3×3 k-mesh, bands at 7 k-points, spin-polarised): 16 s on 16 vCPUs (AMD EPYC).", "r²SCAN+rVV10 single point with independent-particle optics (8 atoms, 192 k-points, 86 bands, k·p interpolation between the k-points, spin-polarised): 25 s on 16 vCPUs (AMD EPYC).", "r²SCAN+rVV10 single point with independent-particle optics (8 atoms, 192 k-points, 1 k-point for the optics, 32 empty bands, spin-polarised): 31 s on 16 vCPUs (AMD EPYC).", "Together these used 19 vCPU-minutes."]}}